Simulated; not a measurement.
{"formula": "NiF2", "space_group": "P4_2/mnm", "property": "magnetic ordering temperature, exchange couplings and magnons", "method": {"name": "r²SCAN+U (U = 2.4 eV on Ni) fit to collinear orders' energies, with a classical Monte Carlo", "program": "The DFT code and UppASD 6.0.2", "known_error": "On oxides and fluorides with a U it was mostly too low, and came within a quarter of the measured ordering temperature for 7 of 9 in our first test but only 1 of 11 in a second, where it gave 0.1 to 2 times the measured one, and it was far too high for a ferromagnetic iodide."}, "notes": ["The couplings are from the energies of collinear orders, with the relaxed crystal held. 19 runs were made, in cells of up to 24 atoms. The k-meshes have 32 to 128 points.", "The magnons are from linear spin-wave theory without anisotropy.", "The Curie–Weiss temperature is much rougher than an ordering temperature, and can have the wrong sign where couplings compete.", "A coupling's neighbours are the number of such pairs that an atom of its first site has, on average.", "With the same couplings, quantum spins S would have mean-field and Curie–Weiss temperatures (S + 1)/S times as large as these classical ones.", "With a U the couplings and magnons may still be too strong. Classical spins order too low, which can hide that in the temperature.", "The remaining notes are on the crystal's structure and ground state.", "In our tests on five chlorides and bromides, the gap in r²SCAN with a U was up to 1.5 eV too narrow. We have tested no fluoride, whose gap may be several eV too narrow.", "r²SCAN+U can choose the wrong magnetic order, or give one to a crystal that really has none."], "structure": {"cell": {"a": 4.663, "c": 3.073}, "sites": [["Ni", "2a", 0, 0, 0], ["F", "4f", 0.303, 0.303, 0]], "relaxed_in": "r²SCAN+U (U = 2.4 eV on Ni)", "starting_structure": "a calculated one from the Materials Project"}, "values": {"neel_temperature_K": 55, "mean_field_temperature_K": 75, "curie_weiss_temperature_K": -84, "model_keeps_the_order": true, "magnon_bandwidth_meV": 20, "fastest_magnon_speed_km_per_s": 6.7, "slowest_magnon_speed_km_per_s": 4.2, "mean_spins_with_what_they_induce_μB": {"Ni": 2.0}, "chief_couplings": [{"pair": "Ni–Ni", "distance_Å": 3.64, "neighbours": 8, "spins": "opposed", "J_meV": -2.57}, {"pair": "Ni–Ni", "distance_Å": 5.58, "neighbours": 8, "spins": "parallel", "J_meV": -0.06}, {"pair": "Ni–Ni", "distance_Å": 5.67, "neighbours": 8, "spins": "opposed", "J_meV": 0.01}, {"pair": "Ni–Ni", "distance_Å": 6.15, "neighbours": 2, "spins": "parallel", "J_meV": -0.07}, {"pair": "Ni–Ni", "distance_Å": 6.59, "neighbours": 2, "spins": "parallel", "J_meV": -0.28}]}, "measured": ["The measured magnetic order is antiferromagnetic, with canted moments, at low temperature (quoted by Hutchings et al., Physical Review B, 1970).", "The measured Néel temperature is 73 K, on a bulk sample (quoted by Van Haren et al., arXiv:2209.00155, 2022).", "A real order can be non-collinear, or repeat over a longer distance than any of the few arrangements that are calculated.", "Measured: Curie-Weiss temperature -115 K.", "Measured: Curie-Weiss temperature -116 K (tetragonal).", "Measured: Curie-Weiss temperature -115.6 K (rutile, magnetic susceptibility).", "Measured: Néel temperature 73 K (to weak ferromagnet)."], "ground_state": {"method": "r²SCAN+U", "program": "dft", "energy_above_hull_meV_per_atom": 0, "magnetic_order": "antiferromagnetic"}, "notes_on_the_results": {"notes": ["They are fitted to E = −Σ J e·e over pairs of unit vectors, so a positive J favours parallel spins. There are 7 couplings, out to 6.6 Å, which take in those of longer bonds. Of the couplings, 2 are too small to tell from none, and taken as none. The fit misses the energies by 0.02 meV per spin, where those energies span 20 meV per spin.", "All of one atom's couplings add up to: Ni +19.3 meV. In such a sum each counts as positive where it favours this order. In the model, parallel spins lie 20 meV per spin above this order, with the structure held.", "In the model this order is stable against every small turn, so no spiral, canting or other order lies lower.", "The remaining notes are on the crystal's structure and ground state.", "The crystal's relaxation began in space group Pnnm with 6 atoms in the primitive cell, and ended within 0.03 Å of the higher symmetry of space group P4_2/mnm."]}, "run_times": {"this_property": ["r²SCAN+U single point, 19 runs (spin-polarised): from 6 s (6 atoms, 128 k-points) to 33 s (24 atoms, 32 k-points) on 4 vCPUs, summing to 5.2 min.", "UppASD, classical Heisenberg Monte Carlo temperature scan with the model's ground state and spin waves (2 spins and 28 couplings per cell, supercells of some thousands of spins): 16 s on 16 vCPUs (Intel Xeon).", "Together these used 25 vCPU-minutes."]}}